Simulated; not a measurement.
{"formula": "FeSc2PuO8", "space_group": "Cmmm", "property": "effective masses", "method": {"name": "r²SCAN+U without spin–orbit coupling or phonons, as the bare bands' conductivity masses, averaged over each edge's carriers at 300 K", "program": "The DFT code and BoltzTraP2 26.3.1"}, "notes": ["A carrier's mass is the harmonic mean over directions.", "The distance to the next band is the least at one k-point, among the states within 0.1 eV of the edge.", "The masses are averaged over magnetic domains.", "The moments are held in their order, which a real crystal may have lost at 300 K. Another order, even of nearly the same energy, can halve or double a heavy mass.", "Values are capped at 50 mₑ. A heavier mass is only rough, and the interpolation's noise can make it far too light.", "These masses can depend strongly on the U, and with the same U two codes differed by a quarter in one of our tests. Real carriers in such a crystal may hop as small polarons, which are left out.", "In reality an actinide's 5f bands are much changed by spin–orbit coupling and by correlation, which are left out, so the figures for any edge that is made of them are only a rough guide.", "The remaining notes are on the crystal's structure and ground state.", "A partly filled 5f shell has several states in r²SCAN, and a calculation can end in one that is up to 0.1 eV per atom above the lowest, with another gap and another ranking of the magnetic orders.", "r²SCAN puts the filled 5f levels of plutonium too high and the empty ones too low, so the real gap may be much wider than r²SCAN's, as it was by 1.5 to 2 eV in our tests of three dioxides.", "With spin–orbit coupling a gap in r²SCAN+U is usually too narrow, so it needn't be nearer the real one than the gap without.", "r²SCAN+U can choose the wrong magnetic order, or give one to a crystal that really has none."], "caution": "Some of these results are doubtful; see the notes after them.", "values": {"electron_mass_mₑ": "over 50", "electron_masses_by_direction_mₑ": {"along b": 44, "along a": 46, "along c": "over 50"}, "electron_density_of_states_mass_mₑ": 18, "effective_density_of_conduction_states_at_300_K_per_cm3": 2e+21, "distance_to_the_next_conduction_band_of_its_spin_eV": 0.1, "hole_mass_mₑ": 3.4, "hole_masses_by_direction_mₑ": {"along c": 2.0, "along a": 3.6, "along b": 11}, "hole_density_of_states_mass_mₑ": 4.3, "effective_density_of_valence_states_at_300_K_per_cm3": 2.2e+20, "distance_to_the_next_valence_band_of_its_spin_eV": 0.01}, "structure": {"cell": {"a": 6.588, "b": 6.871, "c": 6.421}, "sites": [["Fe", "2a", 0, 0, 0], ["Sc", "4l", 0, 0.5, 0.2328], ["Pu", "2d", 0, 0, 0.5], ["O", "4g", 0.2944, 0, 0], ["O", "4h", 0.2986, 0, 0.5], ["O", "8n", 0, 0.1888, 0.259]], "relaxed_in": "r²SCAN+U (U = 2.5 eV on Fe)", "starting_structure": "a calculated one from the Alexandria database"}, "ground_state": {"method": "r²SCAN+U", "program": "dft", "energy_above_hull_meV_per_atom": 66, "magnetic_order": "antiferromagnetic"}, "notes_on_the_results": {"notes": ["Electrons: 43.6 mₑ along b, 46.0 along a and 200 along c, with a harmonic mean of 60. Their density-of-states mass, with all bands and valleys, is 18.2 mₑ. At the edge's own wavevector, the next band of its spin lies 0.17 eV higher. Among the states within 0.1 eV of the edge, that vertical distance falls to about 0.10 eV.", "The gap of these bands, 1.48 eV, is well under HSE06's, 2.52, so their edges may be other states than the real ones, or have other shapes.", "The magnetic cell is twice as large as the crystal's primitive cell. That folds the bands, so the next band can be the same one, brought from another wavevector.", "The remaining notes are on the crystal's structure and ground state.", "The ground state's moments on plutonium are the spins alone, without the orbital moments that spin–orbit coupling brings. The real moments on plutonium, and their order, may be quite different, or they may vanish."], "on_the_method": {"known_error": "We have no test on magnets or on bands as narrow as its electrons' and holes', whose masses depend strongly on the functional and the U, and whose real carriers often hop as small polarons."}}, "run_times": {"this_property": ["r²SCAN+U single point with band energies, 5 runs (24 atoms, 128 k-points, spin-polarised): from 21 s (bands at 66 k-points) to 2.3 min (bands at 298 k-points) on 16 vCPUs, summing to 8.2 min.", "BoltzTraP2, band interpolation and Boltzmann transport (24 atoms, 24 bands, 593 irreducible k-points): 13 s on 4 vCPUs (AMD EPYC).", "Together these used 2.2 vCPU-hours."]}}